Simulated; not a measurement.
{"material": "amorphous Al₀.₅Ta₀.₅O₁.₄₅N₀.₃₆ on 4H-SiC", "family": "amorphous insulators on GaN and silicon carbide", "design": {"channel": "4H-SiC", "host": "Ta", "guest": "Al", "share": 0.5, "nitrogen": 0.2}, "what": "one cell of amorphous Al₀.₅Ta₀.₅O₁.₄₅N₀.₃₆", "formula": "Al19Ta19N14O55", "method": "Quenched from the melt with the learned potential PET-MAD, which also gave the vibrations, and relaxed with its cell in r²SCAN (our DFT code). The gap with vibrations is from one snapshot, so its difference from the gap at rest is noisy. A gap is at Γ. It passes over one filled level for every 20 anions, and up to as many empty ones that are spread over fewer than ten atoms. The optical permittivity is from r²SCAN in VASP.", "check_against_measurements": {"summary": "Barriers for holes were compared with 18 photoemission values from three groups, mostly of simple oxides on GaN. A change of insulator within one group's values was 0.63 eV off, against 1.03 eV for predicting no change, but among the metal oxides alone it was hardly better than predicting no change. Barriers for electrons failed the same check (1.6 eV off, no better than no change), and oxynitrides, the interface's own dipole and the other properties are unchecked.", "properties": {"barrier for holes": {"bar": "missed, with an error in a change of 0.63 eV, where 0.5 was allowed and predicting no change gives 1.03", "least_change_taken_as_resolved": "0.65 eV"}}, "failed": {"barrier for electrons": "an error in a change of 1.63 eV, against a bar of 0.50 and 1.60 for predicting no change"}}, "known_limit": "Against 12 measured cases on GaN and SiC, ten of this method's conduction edges were within about 0.8 eV, as often high as low. MgO's was about 3 eV too low, and that of an oxide of Al and Ti 1.5 eV too high. So a change in the barrier for electrons between insulators was no better than predicting none.", "caveats": ["By our own rule, a cell is partly crystallised if its cations' strongest Bragg peak is over half a perfect crystal's. Glassy ones have 0.15 to 0.4 of it, and some lie between.", "The hybrid's gaps of these glasses can miss those of real films by about 2 eV either way. Silica's is 9.9 eV against a measured 8.9 (Afanas'ev and Stesmans, 2000), and MgO's barriers on GaN are 2.3 eV for holes and 0.1 for electrons, against a measured 1.2 and 2.8 (Supardan and colleagues, 2019)."], "quench_ps": 14.4, "partly_crystallised": false, "density_g_cm3": 5.746, "optical_permittivity_zz": 3.812, "gap_ev": {"r2scan": 3.215, "hse06": 4.08, "dielectric_dependent_pbe0": 4.937, "dielectric_dependent_pbe0_with_vibrations": 4.717}, "cations": {"Al": {"anions_around": 4.316, "median_bond_angstrom": 1.792}, "Ta": {"anions_around": 5.263, "median_bond_angstrom": 1.963}}, "largest_force_left_ev_angstrom": 0.043, "structure_from_learned_potential": {"lattice_angstrom": [[11.336, 0.0, 0.0], [0.0, 11.336, 0.0], [0.0, 0.0, 11.336]], "sites_fractional": [["O", 0.1156, 0.614, 0.4824], ["O", 0.0372, 0.5633, 0.7146], ["O", 0.9645, 0.6517, 0.3029], ["O", 0.2658, 0.6048, 0.856], ["N", 0.8972, 0.2685, 0.7756], ["O", 0.3361, 0.7075, 0.4769], ["Al", 0.2638, 0.5664, 0.4954], ["Al", 0.5994, 0.5491, 0.9077], ["Ta", 0.173, 0.841, 0.134], ["Al", 0.2355, 0.3252, 0.9405], ["Al", 0.9814, 0.184, 0.9098], ["Al", 0.8886, 0.15, 0.6594], ["Ta", 0.5318, 0.3345, 0.1248], ["N", 0.4354, 0.4402, 0.2216], ["O", 0.9976, 0.1601, 0.1914], ["O", 0.9946, 0.0294, 0.8787], ["Al", 0.9912, 0.571, 0.5694], ["O", 0.7938, 0.946, 0.4708], ["O", 0.5039, 0.0522, 0.6572], ["Ta", 0.1366, 0.1314, 0.2716], ["O", 0.2727, 0.1883, 0.0095], ["O", 0.6387, 0.6941, 0.869], ["Ta", 0.1243, 0.6261, 0.9238], ["Al", 0.8539, 0.3517, 0.4701], ["O", 0.0178, 0.0638, 0.6424], ["O", 0.4553, 0.1425, 0.8568], ["N", 0.4763, 0.949, 0.3274], ["O", 0.3683, 0.1573, 0.4156], ["N", 0.238, 0.0112, 0.2013], ["Ta", 0.0273, 0.3969, 0.7532], ["Ta", 0.5938, 0.6611, 0.1826], ["Al", 0.8725, 0.9513, 0.8187], ["O", 0.5019, 0.3378, 0.9655], ["Ta", 0.372, 0.3218, 0.3445], ["O", 0.0424, 0.4802, 0.9062], ["N", 0.4627, 0.2065, 0.2061], ["N", 0.4185, 0.7039, 0.2237], ["O", 0.1466, 0.3379, 0.6608], ["Al", 0.1398, 0.9092, 0.8389], ["O", 0.4386, 0.3127, 0.6433], ["O", 0.906, 0.8559, 0.7023], ["N", 0.6334, 0.2695, 0.7446], ["Ta", 0.5933, 0.2882, 0.5622], ["Ta", 0.7479, 0.2916, 0.8737], ["O", 0.0141, 0.866, 0.122], ["O", 0.8513, 0.1939, 0.5142], ["O", 0.5267, 0.573, 0.0492], ["O", 0.6955, 0.3203, 0.1404], ["Al", 0.4761, 0.3337, 0.806], ["O", 0.4832, 0.865, 0.5313], ["O", 0.1112, 0.0801, 0.426], ["Al", 0.3828, 0.6011, 0.7565], ["O", 0.8816, 0.669, 0.5243], ["O", 0.679, 0.7801, 0.6383], ["Ta", 0.4608, 0.784, 0.3792], ["N", 0.5995, 0.9191, 0.8481], ["O", 0.6822, 0.149, 0.9338], ["O", 0.9063, 0.6479, 0.0654], ["O", 0.7804, 0.1335, 0.2839], ["N", 0.2036, 0.6786, 0.0747], ["O", 0.5104, 0.3536, 0.4306], ["Al", 0.0716, 0.7299, 0.3852], ["N", 0.2082, 0.2812, 0.2666], ["O", 0.7256, 0.563, 0.2065], ["O", 0.7832, 0.0543, 0.7334], ["O", 0.2435, 0.4317, 0.0563], ["O", 0.1778, 0.8562, 0.6826], ["Al", 0.1539, 0.4085, 0.1866], ["Ta", 0.3303, 0.0601, 0.9313], ["Ta", 0.8206, 0.8148, 0.5708], ["Ta", 0.1179, 0.9674, 0.5569], ["N", 0.4205, 0.75, 0.727], ["O", 0.0116, 0.4411, 0.1448], ["Al", 0.9395, 0.7886, 0.0078], ["Ta", 0.4072, 0.0461, 0.2052], ["O", 0.0313, 0.8513, 0.4777], ["Al", 0.759, 0.0911, 0.4307], ["O", 0.2876, 0.4128, 0.4634], ["Al", 0.2958, 0.376, 0.651], ["O", 0.9488, 0.4218, 0.5704], ["O", 0.4991, 0.5018, 0.7999], ["O", 0.8772, 0.2446, 0.0114], ["Al", 0.6721, 0.8229, 0.953], ["O", 0.4409, 0.9917, 0.0556], ["O", 0.6488, 0.7893, 0.1027], ["Al", 0.5706, 0.7865, 0.75], ["O", 0.8209, 0.8668, 0.9429], ["N", 0.8703, 0.3765, 0.3092], ["O", 0.1004, 0.2754, 0.8833], ["O", 0.2926, 0.9651, 0.5364], ["O", 0.1772, 0.7938, 0.294], ["O", 0.2318, 0.0381, 0.8034], ["O", 0.716, 0.3885, 0.53], ["Ta", 0.3287, 0.5763, 0.1536], ["O", 0.2301, 0.9155, 0.98], ["O", 0.6062, 0.7136, 0.3536], ["O", 0.7175, 0.4484, 0.9151], ["Ta", 0.897, 0.5481, 0.2015], ["Ta", 0.8458, 0.2537, 0.1961], ["Al", 0.3356, 0.8266, 0.618], ["N", 0.6106, 0.1366, 0.4801], ["N", 0.0523, 0.7759, 0.8911], ["O", 0.3179, 0.3535, 0.8144], ["Ta", 0.4644, 0.0385, 0.492], ["O", 0.3081, 0.532, 0.6403], ["O", 0.2194, 0.5332, 0.2665], ["Ta", 0.6036, 0.0761, 0.7941]]}, "structure_after_r2scan": {"lattice_angstrom": [[11.532, 0.21, 0.16], [0.21, 11.018, 0.039], [0.16, 0.039, 11.438]], "sites_fractional": [["O", 0.1076, 0.6147, 0.4907], ["O", 0.9783, 0.5345, 0.7103], ["O", 0.9622, 0.646, 0.3026], ["O", 0.2979, 0.6247, 0.8961], ["N", 0.8997, 0.2622, 0.7744], ["O", 0.3321, 0.7142, 0.4842], ["Al", 0.2552, 0.579, 0.5135], ["Al", 0.5891, 0.5432, 0.9091], ["Ta", 0.1612, 0.8508, 0.1437], ["Al", 0.2189, 0.3399, 0.9357], ["Al", 0.9774, 0.1702, 0.9058], ["Al", 0.8819, 0.1515, 0.6521], ["Ta", 0.5317, 0.3217, 0.1203], ["N", 0.4597, 0.4465, 0.2159], ["O", 0.0046, 0.1587, 0.1865], ["O", 0.9968, 0.0124, 0.8734], ["Al", 0.9794, 0.5497, 0.5577], ["O", 0.7842, 0.937, 0.4737], ["O", 0.5054, 0.0551, 0.6543], ["Ta", 0.1331, 0.1375, 0.2787], ["O", 0.2721, 0.1977, 0.0064], ["O", 0.6353, 0.6893, 0.8705], ["Ta", 0.1511, 0.6232, 0.9557], ["Al", 0.8497, 0.3447, 0.4469], ["O", 0.0136, 0.0652, 0.6458], ["O", 0.4561, 0.1511, 0.8527], ["N", 0.4708, 0.9543, 0.33], ["O", 0.3682, 0.1788, 0.4316], ["N", 0.2362, 0.0128, 0.2091], ["Ta", 0.033, 0.3824, 0.7587], ["Ta", 0.6, 0.6629, 0.183], ["Al", 0.8732, 0.9433, 0.8128], ["O", 0.507, 0.349, 0.9614], ["Ta", 0.3666, 0.3493, 0.3438], ["O", 0.1084, 0.4717, 0.8836], ["N", 0.45, 0.2079, 0.2126], ["N", 0.4195, 0.713, 0.2287], ["O", 0.1491, 0.3343, 0.6576], ["Al", 0.1435, 0.9119, 0.8452], ["O", 0.4431, 0.3242, 0.6453], ["O", 0.9035, 0.8373, 0.7052], ["N", 0.6403, 0.2736, 0.734], ["Ta", 0.5912, 0.2993, 0.551], ["Ta", 0.7422, 0.2888, 0.864], ["O", 0.0047, 0.8725, 0.12], ["O", 0.8433, 0.1869, 0.5066], ["O", 0.5153, 0.5897, 0.0485], ["O", 0.6897, 0.2981, 0.1381], ["Al", 0.4697, 0.3335, 0.8064], ["O", 0.4808, 0.8675, 0.5307], ["O", 0.1046, 0.0828, 0.4304], ["Al", 0.3795, 0.6097, 0.7645], ["O", 0.8774, 0.6613, 0.5132], ["O", 0.6772, 0.7717, 0.6406], ["Ta", 0.4607, 0.7855, 0.3846], ["N", 0.6029, 0.9189, 0.8465], ["O", 0.6764, 0.1475, 0.9275], ["O", 0.9195, 0.6409, 0.06], ["O", 0.7863, 0.1144, 0.2812], ["N", 0.2059, 0.6803, 0.1086], ["O", 0.5037, 0.3714, 0.4284], ["Al", 0.0537, 0.7306, 0.3934], ["N", 0.2123, 0.2829, 0.2755], ["O", 0.7324, 0.5621, 0.1868], ["O", 0.7848, 0.0511, 0.7306], ["O", 0.2523, 0.4398, 0.0557], ["O", 0.1769, 0.8582, 0.687], ["Al", 0.1729, 0.4164, 0.1902], ["Ta", 0.3312, 0.0647, 0.9305], ["Ta", 0.8182, 0.8068, 0.5752], ["Ta", 0.1143, 0.9664, 0.5596], ["N", 0.4201, 0.7597, 0.7297], ["O", 0.0359, 0.4512, 0.1437], ["Al", 0.9459, 0.7864, 0.0064], ["Ta", 0.4005, 0.0451, 0.2028], ["O", 0.0194, 0.8529, 0.4912], ["Al", 0.7532, 0.0848, 0.4285], ["O", 0.2894, 0.4224, 0.4844], ["Al", 0.2958, 0.3814, 0.6519], ["O", 0.9619, 0.4031, 0.518], ["O", 0.4958, 0.5045, 0.7975], ["O", 0.8732, 0.2295, 0.0079], ["Al", 0.6771, 0.8184, 0.9494], ["O", 0.4376, 0.9907, 0.0537], ["O", 0.6497, 0.7931, 0.0997], ["Al", 0.5691, 0.7846, 0.7529], ["O", 0.8249, 0.8578, 0.9377], ["N", 0.8651, 0.3695, 0.2835], ["O", 0.0936, 0.2611, 0.8904], ["O", 0.2888, 0.9724, 0.5388], ["O", 0.1518, 0.8064, 0.3037], ["O", 0.2366, 0.0394, 0.8063], ["O", 0.7154, 0.3933, 0.5117], ["Ta", 0.3554, 0.5852, 0.1439], ["O", 0.225, 0.9243, 0.9888], ["O", 0.6064, 0.7123, 0.3482], ["O", 0.7145, 0.4471, 0.9167], ["Ta", 0.9047, 0.5423, 0.1984], ["Ta", 0.843, 0.2344, 0.1848], ["Al", 0.3367, 0.8344, 0.6191], ["N", 0.6064, 0.1431, 0.4722], ["N", 0.0742, 0.7663, 0.9042], ["O", 0.3135, 0.354, 0.8139], ["Ta", 0.4594, 0.0495, 0.4906], ["O", 0.2874, 0.5465, 0.6618], ["O", 0.2629, 0.5107, 0.2755], ["Ta", 0.6021, 0.0765, 0.7862]]}, "run_times": ["r²SCAN and HSE06 on the channel's crystal in our DFT code (8 atoms): 8 s on 16 vCPUs (Intel Xeon).", "melt, quench and vibrations of the glass with PET-MAD, 6 runs (107 atoms): 2,196 to 2,547 s each on 4 vCPUs (AMD EPYC).", "r²SCAN relaxation of the glass in our DFT code, 6 runs (107 atoms): 166 to 390 s each on 16 vCPUs (AMD EPYC, Intel Xeon).", "levels of the glass in our DFT code, once with HSE06 and twice with dielectric-dependent PBE0, 6 runs (107 atoms): 155 to 775 s each on 16 vCPUs (AMD EPYC, Intel Xeon).", "melt and quench of the insulator on the channel with PET-MAD, 10 runs (286 atoms): 1,105 to 1,803 s each on 16 vCPUs (AMD EPYC).", "r²SCAN relaxation of the stack in our DFT code, 10 runs (382 atoms): 246 to 665 s each on 16 vCPUs (Intel Xeon)."]}